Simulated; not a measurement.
{"formula": "BaGdO3", "space_group": "Imma", "property": "Raman spectrum", "method": {"name": "harmonic modes at Γ, from force constants by displacements in r²SCAN", "program": "The DFT code, with our own scripts for the modes and their symmetries", "known_error": "In our tests on 8 metals, half of 23 measured Raman lines were met within 2.1%, but three were 13 to 15% off."}, "notes": ["Only a few kinds of bond are examined in naming a mode's motion, so it may also stretch others.", "The lines' areas aren't calculated.", "Scattering by magnons is left out.", "The k-points can move a metal's low modes far: in our tests a denser mesh raised one by half in one metal, and made a large imaginary one real in another.", "Wavevectors q are in the reciprocal axes of the conventional cell. After ≡ comes the shortest equivalent one.", "The remaining notes are on the crystal's structure and ground state.", "Without a U, r²SCAN can turn an insulating oxide or halide with moments into a metal.", "r²SCAN can choose the wrong magnetic order in a metal."], "caution": "Some of these results are doubtful; see the notes after them.", "values": {"lines_allowed_by_symmetry": 12, "strongest_line_cm-1": null, "strongest_line_percent_of_area": null, "strongest_line_efficiency_1e-9_per_cm_per_sr": null, "total_efficiency_1e-9_per_cm_per_sr": null, "lines": [{"frequency_cm-1": 57, "symmetry": "B2g", "kinetic_energy_and_motion": "O 55%, Ba 45%"}, {"frequency_cm-1": 77, "symmetry": "B1g", "kinetic_energy_and_motion": "O 100%"}, {"frequency_cm-1": 96, "symmetry": "B3g", "kinetic_energy_and_motion": "Ba 99%"}, {"frequency_cm-1": 105, "symmetry": "B2g", "kinetic_energy_and_motion": "Ba 52%, O 48%"}, {"frequency_cm-1": 106, "symmetry": "Ag", "kinetic_energy_and_motion": "Ba 97%"}, {"frequency_cm-1": 193, "symmetry": "Ag", "kinetic_energy_and_motion": "O 97%"}, {"frequency_cm-1": 275, "symmetry": "B2g", "kinetic_energy_and_motion": "O 97%"}, {"frequency_cm-1": 289, "symmetry": "B3g", "kinetic_energy_and_motion": "O 99%"}, {"frequency_cm-1": 306, "symmetry": "Ag", "kinetic_energy_and_motion": "O 100%"}, {"frequency_cm-1": 413, "symmetry": "B3g", "kinetic_energy_and_motion": "O 100%; stretches Gd–O"}, {"frequency_cm-1": 428, "symmetry": "B1g", "kinetic_energy_and_motion": "O 100%; stretches Gd–O"}, {"frequency_cm-1": 567, "symmetry": "B3g", "kinetic_energy_and_motion": "O 100%; stretches Gd–O"}], "optical_modes_by_where_symmetry_allows_them": {"Raman": "3Ag + 2B1g + 3B2g + 4B3g", "infrared": "5B1u + 4B2u + 4B3u", "neither Raman nor infrared": "2Au"}}, "structure": {"cell": {"a": 6.159, "b": 8.713, "c": 6.236}, "sites": [["Ba", "4e", 0, 0.25, 0.4918], ["Gd", "4a", 0, 0, 0], ["O", "4e", 0, 0.25, 0.9237], ["O", "8g", 0.25, 0.0431, 0.25]], "relaxed_in": "r²SCAN", "starting_structure": "a guess, made by putting other elements into another crystal's structure, and relaxing or resizing it with learned potentials"}, "ground_state": {"method": "r²SCAN", "program": "dft", "energy_above_hull_meV_per_atom": 121, "magnetic_order": "ferromagnetic"}, "notes_on_the_results": {"notes": ["In r²SCAN the crystal has no gap, so any laser would be in resonance.", "Its harmonic spectrum, by frozen waves, has a mode of 24i cm⁻¹ at the zone-boundary point q = (0, 0, 1) ≡ (0, 1, 0), so the crystal may distort at 0 K, and all of this is for the undistorted structure. r²SCAN can invent an imaginary mode in a magnetic metal: in our test it gave a stable ferromagnet (hcp Co) a large one, in two programs."]}, "run_times": {"this_property": ["r²SCAN finite-difference Γ-point phonons with their ground state (10 atoms, 8×8×8 k-mesh, spin-polarised): 14 min on 16 vCPUs (Intel Xeon)."]}}